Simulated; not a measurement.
{"formula": "Na4MnGe2Se6", "space_group": "C2", "property": "band gap", "method": {"name": "HSE06, without phonons or spin–orbit coupling", "program": "dft", "known_error": "In our tests on eight chalcogenides of divalent manganese, HSE06 missed the measured gap by 0.3 eV on average, and was about 1 eV too narrow in the one oxide."}, "notes": ["Whether the gap is direct is judged in the zone of the magnetic cell, which is twice as large as the crystal's primitive cell and folds its bands.", "Excitations within a partly filled d shell can absorb light far below this gap.", "The remaining notes are on the crystal's structure and ground state.", "r²SCAN can choose the wrong magnetic order, or give one to a crystal that really has none."], "values": {"band_gap_eV": 2.72, "gap_type": "indirect, but nearly direct", "least_direct_gap_eV": 2.74}, "measured": ["Measured on Na8Mn2(Ge2Se6)2 (monoclinic): band gap 1.95 eV."], "structure": {"cell": {"a": 7.733, "b": 11.965, "c": 7.097, "beta": 106.82}, "sites": [["Na", "2a", 0, 0, 0], ["Na", "2a", 0, 0.3099, 0], ["Na", "2a", 0, 0.6755, 0], ["Na", "2b", 0, 0.8466, 0.5], ["Mn", "2b", 0, 0.4846, 0.5], ["Ge", "4c", 0.1629, 0.1617, 0.5562], ["Se", "4c", 0.2246, 0.5037, 0.2511], ["Se", "4c", 0.2282, 0.65, 0.7205], ["Se", "4c", 0.2316, 0.3322, 0.734]], "relaxed_in": "r²SCAN", "starting_structure": "a guess, made by putting other elements into another crystal's structure, and relaxing or resizing it with learned potentials"}, "ground_state": {"method": "r²SCAN", "program": "dft", "energy_above_hull_meV_per_atom": 2, "band_gap_eV": 1.97, "magnetic_order": "antiferromagnetic"}, "notes_on_the_results": {"notes": ["The remaining notes are on the crystal's structure and ground state.", "The spins lie 7.1 Å or more apart and hardly couple, so they would be paramagnetic at all but the lowest temperatures."]}, "run_times": {"this_property": ["HSE06 single point with band energies (26 atoms, 12 k-points, bands at 9 k-points, spin-polarised): 1.8 min on 32 vCPUs (AMD EPYC)."]}}